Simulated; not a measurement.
{"formula": "BaCd2F6", "space_group": "P-31m", "property": "refractive index and optical absorption", "method": {"name": "r²SCAN by independent particles, moved to HSE06's gap, without excitons, local fields, phonons or spin–orbit coupling", "program": "dft", "known_error": "In our tests on 54 crystals with direct gaps over 1.2 eV, it missed the refractive index measured below the gap by 3% on average, while Abbe numbers were about a quarter too high, and absorption near the edge was often only half the measured."}, "notes": ["The onsets rest on HSE06's gap, which is too narrow in such halides, and leave out excitons, which lower a real edge and so take back part of that error. In our tests on five, that gap lay from 1.5 eV under the measured edge of absorption to 0.3 above it.", "The remaining notes are on the crystal's structure and ground state.", "The gap of a halide in r²SCAN is typically 25 to 35% too narrow, by our tests."], "values": {"refractive_index_at_long_wavelengths": 1.48, "electronic_permittivity": 2.18, "refractive_index_at_589_nm": 1.49, "refractive_index_at_589_nm_by_polarisation": {"across c": 1.49, "along c": 1.48}, "birefringence_at_long_wavelengths": 0.012, "birefringence_at_589_nm": 0.013, "abbe_number": 74, "onset_of_direct_absorption_at_1_per_μm_eV": 6.97, "onset_above_band_gap_eV": 0.73, "onset_of_direct_absorption_at_10_per_μm_eV": 7.55, "direct_absorption_at_589_nm_per_μm": 0, "efficiency_of_an_ideal_solar_cell_0.5_μm_thick_by_direct_absorption_percent": 0.0}, "structure": {"cell": {"a": 5.864, "c": 5.508}, "sites": [["Ba", "1a", 0, 0, 0], ["Cd", "2d", "1/3", "2/3", 0.5], ["F", "6k", 0.359, 0, 0.2826]], "relaxed_in": "r²SCAN", "starting_structure": "a calculated one from the Alexandria database"}, "ground_state": {"method": "r²SCAN", "program": "dft", "energy_above_hull_meV_per_atom": 64, "magnetic_order": "none"}, "notes_on_the_results": {"notes": ["Every transition is moved up by 1.38 eV, which makes the least direct gap 6.42 eV, as in HSE06. The band gap in HSE06 is 6.23 eV, and without phonons nothing is absorbed between the two.", "The transition across r²SCAN's least direct gap, at Γ, is forbidden or nearly so: its Kane energy 2|p|²/m is under 0.01 eV. The first transition at that point whose mean Kane energy is 1 eV or more lies 0.82 eV higher.", "Direct absorption that is under 1 per μm, but can still matter in a thick piece, begins at the least direct gap of 6.42 eV.", "Some polarisation reaches 1 per μm at 6.93 eV, and at 7.11 eV all of them do, a spread of 0.19 eV. By axis, it is first reached at 6.93 eV across c and 7.11 eV along c.", "Up to 13 eV, the mean ε₂, smoothed by 0.1 eV, has peaks of 1.4 at 9.1 eV, 1.8 at 11.5 eV and 1.7 at 12.7 eV."]}, "run_times": {"this_property": ["HSE06 single point with band energies (9 atoms, 4×4×4 k-mesh, bands at 1 k-point): 8 s on 16 vCPUs (AMD EPYC).", "r²SCAN single point with independent-particle optics (9 atoms, 5×5×5 k-mesh, 84 bands, k·p interpolation between the k-points): 30 s on 4 vCPUs (Intel Xeon).", "r²SCAN single point with independent-particle optics (9 atoms, 5×5×5 k-mesh, 1 k-point for the optics, 25 empty bands): 7 s on 4 vCPUs (Intel Xeon).", "Together these used 4.6 vCPU-minutes."]}}